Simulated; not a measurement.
{"formula": "Pd4SnAs", "space_group": "Pnma", "property": "plasma frequency and Fermi velocity", "method": {"name": "r²SCAN", "program": "The DFT code and BoltzTraP2 26.3.1", "known_error": "In our tests on 28 metals, its plasma frequencies missed the measured ones by 13% in the median and were mostly too high, most of all in the magnets Fe and FeSn, at 1.7 and 2.6 times the measured."}, "notes": ["BoltzTraP2 interpolated the bands from 1710 irreducible k-points. The sums over the Fermi surface are at 300 K, without spin–orbit coupling. The plasma frequency is Drude's, unscreened. All electrons are taken to have one mean free path λ, which isn't calculated. Correlations that make electrons heavier are left out."], "structure": {"cell": {"a": 6.995, "b": 3.301, "c": 16.888}, "sites": [["Pd", "4c", 0.0146, 0.25, 0.2099], ["Pd", "4c", 0.0434, 0.25, 0.9324], ["Pd", "4c", 0.1011, 0.25, 0.4405], ["Pd", "4c", 0.1646, 0.25, 0.6594], ["Sn", "4c", 0.2924, 0.25, 0.8122], ["As", "4c", 0.2403, 0.25, 0.055]], "relaxed_in": "r²SCAN", "starting_structure": "a calculated one from the Alexandria database"}, "values": {"plasma_frequency_eV": 3.64, "rms_fermi_velocity_1e5_m_per_s": 5.44, "resistivity_times_mean_free_path_1e-16_ohm_m2": 21.5, "lowest_plasma_frequency_eV": 3.45, "highest_plasma_frequency_eV": 3.89, "resistivity_times_mean_free_path_along_best_axis_1e-16_ohm_m2": 19.0, "resistivity_times_mean_free_path_along_worst_axis_1e-16_ohm_m2": 23.4}, "ground_state": {"method": "r²SCAN", "program": "dft", "energy_above_hull_meV_per_atom": 19, "magnetic_order": "none"}, "notes_on_the_results": {"notes": ["The plasma frequency is 3.89 eV along a, 3.56 along c and 3.45 along b, with a root mean square of 3.64. On their own k-mesh, these sums have 0.28 states per eV and atom at the Fermi level.", "The resistivity times λ is 19.0 × 10⁻¹⁶ Ω m² along a, 22.6 along c and 23.4 along b, with a harmonic mean of 21.5."]}, "run_times": {"this_property": ["r²SCAN single point with band energies, 2 runs (24 atoms, 120 k-points): 1.7 min (bands at 51 k-points) and 4.2 min (bands at 112 k-points) on 4 vCPUs (Intel Xeon).", "r²SCAN single point with band energies, 6 runs (24 atoms, 120 k-points): from 5 s (bands at 345 k-points) to 5 s (bands at 428 k-points) on one H100 GPU, summing to 30 s.", "r²SCAN single point with band energies, 5 runs (24 atoms, 120 k-points): from 44 s (bands at 265 k-points) to 2.5 min (bands at 428 k-points) on 16 vCPUs, summing to 6.5 min.", "BoltzTraP2, band interpolation and Boltzmann transport, 5 runs (24 atoms): from 3 s (8 bands, 51 irreducible k-points) to 16 s (10 bands, 1,710 irreducible k-points) on 4 vCPUs (Intel Xeon), summing to 31 s.", "Together these used 2.2 vCPU-hours and 30 s of an H100."]}}